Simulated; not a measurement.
{"formula": "AgSnSe", "space_group": "P2_1/c", "property": "optical response and colour of a metal", "method": {"name": "r²SCAN+rVV10", "program": "dft", "known_error": "In our tests on 21 metals, its reflectance near 633 nm missed the measured one by 4 percentage points in the median, but by 19 to 28 in copper, TiN and AuAl₂, and in an earlier test by 38 in VN."}, "notes": ["The spectrum is that of independent particles, without local fields or spin–orbit coupling. The free electrons' damping isn't calculated, but taken as 0.1 eV. The transitions between bands are smeared by 0.1 eV, and their lifetimes, which would smooth peaks and dips, are left out.", "A reflectance is a flat surface's at normal incidence, and the colour is that of its mirror reflection in daylight. They and ε are means over polarisations. The film is free-standing and has that mean ε, and the sunlight is AM1.5G. The sphere is far smaller than the wavelength, and a value for a range is a mean over photon energy.", "r²SCAN+rVV10 puts the filled d bands of Ag too high, so any transitions from them begin too low, in a true metal by some tenths of an eV.", "The lowest plasmon is taken as the first energy at which ε₁ rises through zero with an ε₂ under 2, or under 5 if that zero is sharp. The strongest peak of energy loss can lie far higher. Over 8 eV ε₁ often grazes zero, so the plasmon can be many eV wide, and another zero could have counted. Its energy hasn't been tested against measurement."], "structure": {"cell": {"a": 7.013, "b": 6.925, "c": 7.01, "beta": 119.81}, "sites": [["Ag", "4e", 0.2339, 0.2484, 0.2587], ["Sn", "4e", 0.4004, 0.6128, 0.7488], ["Se", "4e", 0.1496, 0.6203, 0.3025]], "relaxed_in": "r²SCAN+rVV10", "starting_structure": "a calculated one from the Alexandria database"}, "values": {"unscreened_plasma_energy_of_free_electrons_eV": 3.07, "least_unscreened_plasma_energy_over_polarisations_eV": 1.39, "polarisation_of_plasmon_and_onset": "in the direction in which the crystal conducts best", "lowest_plasmon_eV": 14.32, "interband_onset_eV": null, "reflectance_percent": {"450 nm": 44, "550 nm": 42, "633 nm": 42, "650 nm": 42}, "permittivity_at_633_nm": {"ε1": 11, "ε2": 13}, "interband_ε2": {"0.5 eV": 9.4, "0.75 eV": 6.8, "1 eV": 6.0, "1.25 eV": 6.9, "1.5 eV": 11, "2 eV": 13, "3 eV": 18, "5 eV": 6.6}, "colour_CIELAB": {"L*": 71, "a*": 0, "b*": -3, "C*": 3}, "sunlight_absorbed_by_an_opaque_piece_percent": 56, "daylight_through_a_10_nm_film_percent": 30, "width_of_hyperbolic_range_eV": 0.61, "absorption_of_a_small_sphere_in_water_um2_per_um3": {"400 to 700 nm": 11, "700 to 1350 nm": 5.6}, "mean_interband_ε2_from_800_to_2500_nm": 7.7}, "ground_state": {"method": "r²SCAN+rVV10", "program": "dft", "energy_above_hull_meV_per_atom": 112, "magnetic_order": "none"}, "notes_on_the_results": {"notes": ["The free electrons' plasma energy is 3.07 eV (4.5 along b, 2.4 at 10° from a and 1.4 at 40° from c). The plasmon is given for light polarised in the direction in which the crystal conducts best. That polarisation's ε₁ first rises through zero at 1.23 eV, but with an ε₂ of 6.4 that is too damped to count as a plasmon. The lowest zero that is sharp, or has little loss, is the plasmon at 14.32 eV.", "Up to 8 eV, the mean ε₂ of the transitions between bands has a local peak of 18 at 3.0 eV. For light polarised in the direction in which the crystal conducts best, the ε₂ of the transitions between bands is already over 1 at 0.3 eV, the lowest energy that is looked at, so no onset is given. A clear window, in which it stays under 1 just above the plasmon, is looked for only where the plasmon lies under 5 eV.", "Between 0.5 and 5 eV, a small sphere of it in water absorbs with its most prominent peak at 1.16 eV, where its cross-section for each volume is 7.7 μm² per μm³ and ε is −3.1 + 6.2i for the polarisation that absorbs most. By 5 eV that cross-section has risen further, to 76. The sphere's plasmon needs ε₁ near −3.5 and a small ε₂.", "From 0.46 eV to 1.07 eV the crystal is hyperbolic: ε₁ is negative for one polarisation and positive for another, and in both larger in size than ε₂. The loss matters least at 0.68 eV, where ε is −37 + 17i along b and 13 + 4.7i at 49° from c. Its lower end is set by the positive ε₁, and just beyond it ε is 6.0 + 6.2i at 44° from c. Its upper end is set by the negative ε₁, and just beyond it ε is −6.8 + 7.0i along b."]}, "run_times": {"this_property": ["r²SCAN+rVV10 single point with independent-particle optics (12 atoms, 192 k-points, 48-point k-mesh for the optics, 182 bands, k·p interpolation between the k-points): 86 s on 16 vCPUs (Intel Xeon)."]}}